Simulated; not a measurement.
{"formula": "Ca4GaP", "space_group": "P4/mmm", "property": "orbital make-up of the electronic states", "method": {"name": "r²SCAN, with Löwdin's projections of the states", "program": "our DFT code", "known_error": "In our tests on 61 crystals, our DFT code and VASP agreed within 0.05 eV on a centre and 1 point on a share nine times in ten, but another choice of orbitals often changes a share by 10 to 60% of itself, and typically moves a centre by 0.1 eV, or by 0.3 for an early metal's d and 0.7 for a metal's p."}, "notes": ["Our DFT code projects the states on free atoms' orbitals, made orthogonal by Löwdin's method, and our own script averages over energy, so counts and shares are approximate.", "A shell's centre is the mean energy of the middle 80% of its filled states, over all its element's atoms, and its marks are the means around their 10% and 90% points. Its count includes its share of the bonds, so a formally empty shell has one too.", "Energies are from the Fermi level, and states are counted down to −17 eV. A shell may have gaps between its marks, so its centre is a mean and needn't be a level. Weight in a distant band can pull a mark far out, and the centre too.", "Densities of states are of both spins, and are converged to about 5%, except beside narrow peaks and in dips. Those at the Fermi level are averaged over about 0.1 eV, so beside a steep edge they take in its tail.", "The rest of the states lies in shells that aren't named, such as most elements' outer s, or in no orbital, as between the atoms. Most metals' empty p shells aren't projected on, so their neighbours' counts and shares take in part of that weight.", "The empty d shell of Ca is projected on for the shares, and not for the counts.", "The d shell of Ca is wide enough to take in part of the neighbours' states, so its weight at the Fermi level can be too high."], "values": {"filled_shells": {"Ga 4s": {"electrons_per_atom": 1.6, "centre_eV": -5.68, "lower_mark_eV": -6.0, "upper_mark_eV": -4.3}, "Ga 4p": {"electrons_per_atom": 4.1, "centre_eV": -0.76, "lower_mark_eV": -1.7, "upper_mark_eV": -0.2}, "P 3p": {"electrons_per_atom": 5.0, "centre_eV": -2.79, "lower_mark_eV": -3.3, "upper_mark_eV": -1.7}}, "states_at_the_fermi_level_per_eV_per_atom": 0.3, "mean_states_per_eV_per_atom_in_ranges_from_the_fermi_level": {"−1.5 to 0 eV": 0.64, "−0.3 to 0 eV": 0.56, "0 to 0.3 eV": 0.2, "0 to 1.5 eV": 0.44}, "shares_at_the_fermi_level_percent": {"Ca 3d": 46, "Ga 4p": 45, "P 3p": 1, "Ga 4s": 1, "the rest": 7}, "states_at_the_fermi_level_per_eV_per_atom_of_its_element": {"Ca 3d": 0.21, "Ga 4s": 0.016, "Ga 4p": 0.82, "P 3p": 0.016}}, "structure": {"cell": {"a": 5.042, "c": 7.028}, "sites": [["Ca", "4i", 0, 0.5, 0.2485], ["Ga", "1a", 0, 0, 0], ["P", "1d", 0.5, 0.5, 0.5]], "relaxed_in": "r²SCAN", "starting_structure": "a calculated one from the Alexandria database"}, "ground_state": {"method": "r²SCAN", "program": "our DFT code", "energy_above_hull_meV_per_atom": 40, "magnetic_order": "none"}, "notes_on_the_results": {"notes": ["Within 1.5 eV of the Fermi level the density of states, per eV and atom and averaged over about 0.1 eV, is highest (1.01) at −0.75 eV. It stays above half of that from −1.28 to −0.08 eV. Within 1.5 eV of the Fermi level it is lowest (0.18) at +0.10 eV."]}, "run_times": {"this_property": ["Our DFT code, r²SCAN single point with density of states, 2 runs (6 atoms, 245 k-points, 1,690-point k-mesh for the density of states): 41 s each on 4 vCPUs (Intel Xeon).", "Of these, the runs added for the analysis of the shells (methods run: r²SCAN) used 2.7 vCPU-minutes.", "Of these, the runs added for the analysis of the Fermi level (methods run: r²SCAN) used 2.7 vCPU-minutes.", "A calculation may also rest on runs that weren't added for it."]}}